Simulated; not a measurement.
{"formula": "Gd2MoO3(SeO3)3", "space_group": "P-1", "property": "phonon spectrum", "method": {"name": "harmonic phonons by finite displacements in r²SCAN", "program": "The DFT code for the forces and phonopy 4.13 for the interpolation, with our own scripts for the force constants and sums", "known_error": "In our tests of r²SCAN on magnetic insulators, mostly with a U, the highest optical frequency at Γ, without any longitudinal shift, was typically 1% from the measured one and at worst 35% (17 crystals), and the entropy, which lacks the spins' part, up to 22% too low (4)."}, "notes": ["The force constants are from frozen waves at 8 distinct wavevectors, on a superlattice that is at least 13 Å across.", "The LO–TO splitting is from Born charges and ε∞ found by perturbation theory with PBEsol+U, on the crystal as relaxed in PBEsol+U, with a U of 4.38 eV on Mo, so the longitudinal modes and the highest frequency are less sure than the rest.", "The optical frequencies at Γ are without the shift of the longitudinal modes.", "The sums over the modes are given whether or not the crystal survives to each temperature, and leave out anharmonicity, thermal expansion and the spins' part.", "An instability between the calculated wavevectors could be missed, as could a weak one to a uniform strain.", "The Debye temperature is that of a Debye spectrum with the same mean frequency, and can lie far from the usual one, which rests on the sound waves.", "The dispersion's lines are in the reciprocal axes of the conventional cell, and run from Γ up to the wave that doubles the primitive cell. A point with * is interpolated, which is least sure for the lowest branches, and can make a real mode imaginary. At ζ = 0 the longitudinal modes have their shift for that direction. Only the lowest and the highest modes are listed, and … stands for the rest.", "Wavevectors q are in the reciprocal axes of the conventional cell.", "The remaining notes are on the crystal's structure and ground state.", "In a wide-gap oxide of Ti, V, Nb, Ta, Mo or W, the gap in r²SCAN is typically 0 to 15% below the measured edge of absorption, by our tests.", "r²SCAN can choose the wrong magnetic order, or give one to a crystal that really has none."], "caution": "The crystal's structure or ground state is in some doubt; see the notes after the results.", "structure": {"cell": {"a": 6.574, "b": 7.137, "c": 10.891, "alpha": 85.13, "beta": 73.03, "gamma": 86.4}, "sites": [["Gd", "2i", 0.2043, 0.1802, 0.1668], ["Gd", "2i", 0.2684, 0.3601, 0.4897], ["Mo", "2i", 0.2787, 0.1093, 0.7927], ["Se", "2i", 0.2016, 0.6602, 0.2168], ["Se", "2i", 0.2116, 0.8601, 0.5078], ["Se", "2i", 0.3398, 0.6411, 0.8592], ["O", "2i", 0.0393, 0.1901, 0.3933], ["O", "2i", 0.0573, 0.8694, 0.1972], ["O", "2i", 0.0835, 0.601, 0.3803], ["O", "2i", 0.1005, 0.4997, 0.15], ["O", "2i", 0.1788, 0.8315, 0.8208], ["O", "2i", 0.2139, 0.1682, 0.9517], ["O", "2i", 0.2808, 0.0364, 0.5842], ["O", "2i", 0.307, 0.3254, 0.7008], ["O", "2i", 0.3557, 0.6638, 0.5416], ["O", "2i", 0.4306, 0.3457, 0.2677], ["O", "2i", 0.4444, 0.7326, 0.9629], ["O", "2i", 0.455, 0.9735, 0.2345]], "relaxed_in": "r²SCAN", "starting_structure": "a measured one from the Crystallography Open Database"}, "values": {"has_imaginary_modes": false, "highest_frequency_cm-1": 957, "optical_frequencies_at_gamma_cm-1": [54, 69, 69, 74, 77, 96, 99, 100, 111, 117, 118, 124, 130, 131, 133, 138, 142, 142, 146, 155, 156, 166, 171, 171, 172, 174, 176, 180, 182, 186, 189, 195, 203, 205, 206, 211, 214, 222, 227, 228, 233, 238, 245, 248, 256, 264, 269, 271, 278, 289, 290, 292, 301, 314, 319, 332, 341, 344, 352, 355, 361, 365, 367, 378, 379, 394, 394, 404, 408, 414, 419, 424, 441, 469, 469, 473, 482, 499, 502, 511, 514, 568, 570, 625, 648, 658, 663, 667, 684, 688, 692, 723, 737, 777, 782, 808, 814, 821, 825, 833, 835, 856, 872, 932, 937], "highest_longitudinal_frequency_at_gamma_cm-1": 957, "frequencies_at_zone_boundary_cm-1": {"q = (0, 0, 1/2)": [19, 33, 41, 49, 66, 80, 80, 86, 90, 98, 99, 105, 113, 115, 116, 124, 126, 132, 135, 139, 144, 153, 159, 163, 166, 169, 170, 174, 176, 177, 181, 185, 189, 192, 198, 203, 204, 209, 214, 217, 219, 229, 236, 236, 241, 242, 247, 254, 267, 267, 273, 276, 289, 291, 293, 306, 315, 319, 336, 342, 346, 348, 358, 360, 363, 369, 381, 383, 391, 396, 403, 407, 414, 422, 425, 438, 468, 471, 476, 488, 499, 502, 511, 514, 571, 572, 638, 648, 657, 671, 674, 686, 700, 704, 730, 738, 783, 789, 808, 816, 819, 828, 834, 840, 873, 888, 931, 954], "q = (0, 1/2, 0)": [42, 52, 58, 68, 82, 88, 89, 99, 107, 107, 109, 115, 115, 116, 118, 123, 127, 129, 136, 140, 144, 148, 152, 159, 162, 165, 166, 170, 174, 177, 183, 184, 186, 187, 200, 203, 204, 208, 210, 213, 224, 227, 228, 236, 237, 240, 252, 255, 264, 270, 280, 282, 288, 291, 297, 304, 319, 320, 333, 339, 356, 358, 362, 364, 372, 377, 378, 383, 387, 397, 404, 405, 411, 413, 424, 448, 467, 468, 471, 475, 495, 497, 520, 522, 580, 609, 625, 643, 660, 664, 670, 696, 699, 716, 733, 746, 781, 781, 803, 805, 829, 830, 835, 864, 867, 867, 931, 939], "q = (1/2, 0, 0)": [59, 65, 66, 70, 79, 80, 88, 93, 99, 103, 105, 108, 111, 113, 117, 118, 126, 132, 132, 142, 143, 155, 155, 157, 158, 160, 162, 164, 176, 179, 182, 186, 191, 193, 200, 202, 204, 212, 216, 218, 222, 224, 232, 236, 238, 244, 256, 257, 257, 260, 272, 273, 281, 292, 293, 304, 317, 328, 333, 337, 345, 355, 356, 365, 365, 372, 377, 379, 391, 392, 402, 409, 414, 417, 431, 439, 462, 464, 476, 482, 505, 506, 525, 533, 578, 593, 627, 639, 658, 667, 675, 686, 709, 713, 728, 738, 777, 786, 806, 810, 822, 835, 835, 841, 858, 888, 927, 945], "q = (1/2, 0, 1/2)": [61, 64, 67, 74, 76, 79, 80, 85, 96, 99, 107, 108, 118, 118, 120, 121, 125, 129, 131, 144, 144, 146, 150, 156, 162, 163, 166, 169, 173, 177, 182, 185, 190, 192, 200, 206, 207, 210, 211, 216, 223, 226, 232, 234, 241, 242, 253, 257, 259, 264, 268, 278, 286, 289, 297, 297, 317, 328, 333, 334, 346, 353, 359, 364, 367, 368, 377, 378, 389, 398, 398, 410, 415, 417, 431, 437, 460, 463, 480, 483, 503, 507, 524, 535, 577, 604, 627, 636, 664, 673, 678, 682, 689, 695, 739, 741, 776, 783, 808, 810, 817, 833, 834, 847, 859, 888, 928, 948], "q = (0, 1/2, 1/2)": [61, 68, 68, 74, 77, 80, 89, 97, 98, 101, 107, 113, 115, 118, 119, 120, 126, 127, 135, 136, 143, 151, 158, 159, 160, 164, 167, 171, 171, 176, 180, 184, 187, 187, 197, 205, 207, 210, 212, 214, 223, 228, 228, 232, 240, 244, 252, 255, 267, 270, 276, 280, 280, 291, 301, 309, 319, 322, 333, 336, 356, 359, 364, 365, 368, 370, 382, 384, 391, 396, 401, 406, 412, 413, 421, 446, 468, 468, 474, 475, 496, 496, 519, 522, 579, 595, 638, 650, 665, 665, 672, 683, 701, 716, 727, 754, 782, 783, 803, 816, 817, 829, 838, 843, 868, 885, 931, 943], "q = (1/2, 1/2, 1/2)": [63, 71, 75, 81, 82, 86, 93, 101, 102, 106, 108, 110, 114, 118, 124, 124, 125, 126, 132, 135, 142, 144, 152, 154, 158, 159, 168, 171, 173, 177, 181, 182, 189, 190, 201, 204, 206, 209, 211, 216, 220, 222, 232, 236, 239, 247, 253, 256, 257, 260, 261, 282, 285, 298, 301, 308, 316, 328, 337, 344, 352, 354, 366, 367, 372, 374, 378, 378, 392, 394, 401, 404, 415, 419, 427, 433, 456, 458, 474, 477, 500, 502, 531, 540, 569, 575, 620, 644, 666, 667, 682, 686, 696, 702, 742, 744, 778, 782, 803, 810, 815, 831, 842, 843, 865, 885, 928, 946], "q = (1/2, 1/2, 0)": [68, 69, 75, 79, 91, 92, 98, 99, 104, 107, 108, 109, 111, 112, 113, 122, 128, 131, 135, 136, 137, 140, 151, 153, 156, 161, 165, 171, 174, 177, 181, 187, 191, 195, 199, 202, 204, 208, 215, 215, 220, 224, 234, 235, 241, 244, 250, 255, 258, 260, 266, 275, 291, 294, 296, 314, 318, 326, 336, 347, 351, 353, 362, 370, 371, 377, 377, 382, 389, 391, 400, 405, 416, 420, 425, 433, 458, 458, 470, 477, 500, 502, 532, 539, 573, 576, 618, 643, 658, 668, 679, 684, 710, 720, 736, 736, 778, 786, 799, 811, 823, 831, 842, 850, 856, 882, 928, 945]}, "dispersion_cm-1": {"(ζ, 0, 0)": {"ζ = 0": [0, 0, 0, 54, 69, 69, 74, 77, 96, 99, 100, 111, 118, 118, 124, 131, 133, "…", 839, 872, 886, 932, 937], "ζ = 1/4*": [34, 34, 60, 66, 75, 77, 83, 88, 90, 96, 103, 105, 111, 120, 120, "…", 840, 865, 887, 928, 942], "ζ = 1/2": [59, 65, 66, 70, 79, 80, 88, 93, 99, 103, 105, 108, 111, 113, 117, "…", 841, 858, 888, 927, 945]}, "(0, ζ, 0)": {"ζ = 0": [0, 0, 0, 54, 69, 69, 74, 77, 96, 99, 100, 111, 118, 118, 124, 130, 131, 137, "…", 856, 863, 872, 932, 939], "ζ = 1/4*": [24, 33, 60, 64, 72, 73, 81, 88, 100, 103, 108, 109, 116, 119, 120, "…", 859, 865, 869, 931, 939], "ζ = 1/2": [42, 52, 57, 68, 82, 88, 89, 99, 107, 107, 109, 115, 115, 116, 118, "…", 864, 867, 867, 931, 939]}, "(0, 0, ζ)": {"ζ = 0": [0, 0, 0, 54, 69, 69, 74, 77, 96, 99, 100, 111, 117, 118, 124, 131, 131, "…", 843, 872, 885, 932, 952], "ζ = 1/4*": [13, 19, 39, 50, 56, 75, 78, 84, 93, 99, 101, 109, 115, 117, 122, "…", 842, 872, 887, 931, 953], "ζ = 1/2": [19, 33, 41, 49, 66, 80, 80, 86, 90, 98, 99, 105, 113, 115, 116, "…", 840, 873, 888, 931, 954]}}, "density_of_states": {"bin_width_cm-1": 50, "percent_of_modes": [1, 8, 12, 12, 11, 8, 5, 9, 5, 4, 3, 2, 2, 4, 3, 2, 5, 2, 2, 0]}, "mean_frequency_cm-1": 365, "mean_frequency_by_element_cm-1": {"Gd": 131, "Mo": 287, "Se": 263, "O": 435}, "debye_temperature_of_the_mean_frequency_K": 699, "widest_gap_cm-1": 34, "branch_groups": [{"branches": 76, "range_cm-1": [0, 448], "kinetic_energy_percent": {"O": 58, "Se": 19, "Gd": 16}}, {"branches": 8, "range_cm-1": [456, 541], "kinetic_energy_percent": {"O": 89}}, {"branches": 12, "range_cm-1": [567, 754], "kinetic_energy_percent": {"O": 84, "Se": 15}}, {"branches": 10, "range_cm-1": [776, 893], "kinetic_energy_percent": {"O": 86}}, {"branches": 2, "range_cm-1": [927, 957], "kinetic_energy_percent": {"O": 93}}], "zero_point_energy_meV_per_atom": 67.8, "vibrational_free_energy_meV_per_atom": {"50 K": 68, "100 K": 66, "200 K": 56, "298 K": 38, "600 K": -52, "1000 K": -226}, "vibrational_entropy_J_per_K_mol_atoms": {"50 K": 1.5, "100 K": 5.5, "200 K": 13.8, "298 K": 20.7, "600 K": 35.5, "1000 K": 47.5}, "isochoric_heat_capacity_J_per_K_mol_atoms": {"50 K": 3.4, "100 K": 8.6, "200 K": 15.3, "298 K": 18.9, "600 K": 22.9, "1000 K": 24.2}, "isochoric_specific_heat_at_298_K_J_per_g_K": 0.405, "mean_on_site_force_constant_N_per_m": {"Gd": 198, "Mo": 808, "Se": 523, "O": 230}, "rms_displacement_along_one_axis_at_298_K_Å": {"Gd": 0.073, "Mo": 0.072, "Se": 0.075, "O": 0.096}, "rms_displacement_along_one_axis_at_0_K_Å": {"Gd": 0.032, "Mo": 0.033, "Se": 0.036, "O": 0.059}, "rms_displacement_by_axis_at_298_K_Å": {"Gd": {"a": 0.071, "b": 0.074, "c": 0.073}, "Mo": {"a": 0.068, "b": 0.072, "c": 0.072}, "Se": {"a": 0.074, "b": 0.072, "c": 0.081}, "O": {"a": 0.092, "b": 0.097, "c": 0.097}}}, "ground_state": {"method": "r²SCAN", "program": "dft", "energy_above_hull_meV_per_atom": 0, "magnetic_order": "antiferromagnetic", "kind_of_order_is_decided_in_this_method": false}, "notes_on_the_results": {"notes": ["The zone's boundary is listed only where a wave doubles the cell. The softest mode there has 39% of its kinetic energy on Gd, 29% on Se, 22% on O and 10% on Mo.", "The forces are those of its calculated antiferromagnetic order at 0 K.", "The remaining notes are on the crystal's structure and ground state.", "The magnetic order is undecided, since the lowest states are too close to rank with confidence."]}, "run_times": {"this_property": ["r²SCAN single point, 487 runs (spin-polarised): from 43 s (36 atoms, 48 k-points) to 8.5 min (72 atoms, 24 k-points) on 16 vCPUs, summing to 28 h.", "PBEsol+U single point, 2 runs (36 atoms, spin-polarised): 37 s (24 k-points) and 1.9 min (90 k-points) on 16 vCPUs (Intel Xeon).", "PBEsol+U relaxation (36 atoms, 24 k-points, spin-polarised, 7 steps): 70 s on 16 vCPUs (Intel Xeon).", "PBEsol+U single point with band energies, 2 runs (36 atoms, 90 k-points, spin-polarised): 2.4 min (bands at 38 k-points) and 3.9 min (bands at 108 k-points) on 16 vCPUs (Intel Xeon).", "PBEsol+U DFPT permittivity and Born charges with their ground state (36 atoms, 36 k-points, further k-points of its own for the field's response, spin-polarised): 5.2 min on 16 vCPUs (Intel Xeon).", "phonopy, phonon spectrum and thermal properties from given force constants (36 atoms): 19 s on 4 vCPUs (AMD EPYC).", "phonopy, phonon density of states from given force constants (36 atoms): 7 s on 4 vCPUs (AMD EPYC).", "phonopy, phonon dispersion from given force constants (36 atoms): 2 s on 4 vCPUs (AMD EPYC).", "Together these used 447 vCPU-hours."]}}